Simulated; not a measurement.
{"formula": "ZrPt", "space_group": "Cmcm", "property": "relaxed structure and ground state", "method": {"name": "rev-vdW-DF2", "program": "VASP 6.6.1", "in_general": "The crystal is relaxed with density functional theory in VASP, a plane-wave PAW code, using rev-vdW-DF2, a nonlocal van der Waals functional, with spin. DFT starts from a learned potential's guess (PET-MAD or PET-OMat) where that lies near the starting structure, and from the starting structure too where the guess goes far. A few collinear magnetic orders are tried wherever a moment survives, and the relaxation keeps the starting symmetry unless such an order lowers it. All this is at 0 K, for perfectly ordered crystals, without zero-point energy, spin–orbit coupling or a Hubbard U. VASP gives the energies, forces and stresses, and our own optimiser moves the atoms and the cell, with the stress corrected for the finite cutoff."}, "values": {"volume_Å3_per_atom": 19.06, "density_g_per_cm3": 12.47, "formation_energy_eV_per_atom": -1.126, "band_gap_eV": 0.0, "magnetic_order": "none"}, "structure": {"cell": {"a": 3.429, "b": 10.364, "c": 4.289}, "sites": [["Zr", "4c", 0, 0.1414, 0.25], ["Pt", "4c", 0, 0.4076, 0.25]], "relaxed_in": "rev-vdW-DF2", "starting_structure": "a calculated one from the Materials Project", "before_relaxation": {"space_group": "Cmcm", "cell": {"a": 3.433, "b": 10.407, "c": 4.282}, "sites": [["Zr", "4c", 0, 0.1413, 0.25], ["Pt", "4c", 0, 0.4077, 0.25]]}}, "notes_on_the_results": {"notes": ["Relaxed ZrPt: space group Cmcm, 4 atoms in the primitive cell, 19.06 Å³ per atom, 12.47 g/cm³", "Neighbours: Zr has 7 Pt (1 at 2.76, 4 at 2.79 and 2 at 2.97 Å) and 8 Zr (2 at 3.43, 4 at 3.55 and 2 at 3.63 Å). Pt has 7 Zr (1 at 2.76, 4 at 2.79 and 2 at 2.97 Å) and 2 Pt at 2.88 Å.", "Formation energy: −1.126 eV per atom, from hcp Zr (space group P6_3/mmc) and fcc Pt (space group Fm-3m).", "Magnetism: no moments. No lower state came from starting with parallel spins.", "Band gap (rev-vdW-DF2): none, so it is a metal. The density of states at the Fermi level, averaged over about 0.1 eV, is 0.40 per eV per atom."]}, "run_times": {"this_calculation": ["VASP, rev-vdW-DF2 single point, 3 runs (4 atoms, light settings): from 27 s (270 k-points) to 57 s (270 k-points, spin-polarised) on 16 vCPUs, summing to 2.0 min.", "The learned potential PET-OMat, finite-difference Hessian to precondition DFT's relaxation, 2 runs (4 atoms): 10 to 11 s each on 4 vCPUs (AMD EPYC).", "VASP, rev-vdW-DF2 relaxation, 2 runs (4 atoms): 81 s (240 k-points, 3 steps) and 5.3 min (1,536 k-points, 4 steps) on 16 vCPUs (Intel Xeon).", "VASP, rev-vdW-DF2 single point with band energies (4 atoms, 576 k-points, bands at 262 k-points): 1.7 min on 16 vCPUs (Intel Xeon).", "Together these used 2.8 vCPU-hours."]}}